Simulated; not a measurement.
{"formula": "RbNiIO6", "space_group": "P312", "property": "relaxed structure and formation energy", "method": {"name": "r²SCAN", "program": "dft", "known_error": "On oxides and halides in our tests, it missed measured formation enthalpies by 0.07 eV per atom and volumes by 1% on average. Its competing phases and elements may have used any of our builds. Put on one zero, their energies agreed within 0.13 meV per atom in nine of ten, but about one magnetic run in fifty ended in another state."}, "notes": ["A learned potential took the relaxation's first steps, and DFT finished it. No distortion of lower symmetry was looked for, except any that an order of spins or orbitals brings, so the crystal may be unstable against one.", "The values with spin–orbit coupling rest on a further run, with no atom moved. All the others leave it out.", "The hull is built from a list of measured and predicted phases of these elements, in the same method. Most of those were relaxed by a learned potential and then loosely by DFT, which in a few left the potential's cell as it was.", "In our tests the cohesive energies of 22 transition metals missed by 0.4 eV per atom on average, and a compound carries its elements' errors in proportion.", "Our list of phases has no other structure of this formula, so none was compared.", "The gap in r²SCAN is typically 20 to 30% too narrow, by our tests."], "values": {"formation_energy_eV_per_atom": -0.857, "energy_above_hull_meV_per_atom": 3, "cohesive_energy_eV_per_atom": 3.49, "band_gap_eV": 1.76, "gap_is_direct": true, "least_direct_gap_eV": 1.76, "density_g_per_cm3": 4.44, "volume_Å3_per_atom": 15.26, "magnetic_order": "none", "formation_energy_with_spin_orbit_eV_per_atom": -0.848, "band_gap_with_spin_orbit_eV": 1.72, "least_direct_gap_with_spin_orbit_eV": 1.72, "dimensions_of_bonding": 3, "is_polar": false, "nearest_neighbours_Å": {"Ni–O": 1.87, "I–O": 1.89, "Rb–O": 2.86}, "neighbours": {"Rb": "6 O at 2.86 Å", "Ni": "6 O at 1.87 Å [NiO₆ octahedron, angles 81 to 97°]", "I": "6 O at 1.89 Å [IO₆ octahedron, angles 80 to 97°]", "O": "1 Ni at 1.87 Å, 1 I at 1.89 Å (Ni–O–I 99°) and 1 Rb at 2.86 Å"}, "lowest_mixture_of_other_formulas": [{"formula": "RbIO3", "space_group": "R3m", "share_of_atoms": 0.556, "formation_energy_eV_per_atom": -1.006, "structure_is_from": "the Materials Project"}, {"formula": "Ni2O3", "space_group": "R-3c", "share_of_atoms": 0.278, "formation_energy_eV_per_atom": -1.069, "structure_is_by_analogy": true}, {"formula": "O2", "space_group": "C2/m", "share_of_atoms": 0.167, "formation_energy_eV_per_atom": -0.028, "structure_is_from": "the Materials Project"}], "energy_above_that_mixture_meV_per_atom": 3}, "structure": {"cell": {"a": 4.959, "c": 6.449}, "sites": [["Rb", "1a", 0, 0, 0], ["Ni", "1d", "1/3", "2/3", 0.5], ["I", "1f", "2/3", "1/3", 0.5], ["O", "6l", 0.0029, 0.3776, 0.6634]], "relaxed_in": "r²SCAN", "before_relaxation": {"source": "a calculated one from the Alexandria database", "space_group": "P312", "cell": {"a": 5.026, "c": 6.483}, "sites": [["Rb", "1a", 0, 0, 0], ["Ni", "1d", "1/3", "2/3", 0.5], ["I", "1f", "2/3", "1/3", 0.5], ["O", "6l", 0.0024, 0.3802, 0.6656]]}}, "notes_on_the_results": {"notes": ["Through its 6 O, Ni shares edges with 3 I. Through its 6 O, I shares edges with 3 Ni. That count leaves out Rb.", "The formation energy is relative to bcc Rb, ferromagnetic fcc Ni, solid I₂ and O₂ molecules.", "No moments survive from a start with parallel spins.", "The band gap is direct, at a point near k = (0.67, −0.33, 0.08). Here k is in the reciprocal axes of the conventional cell."]}, "run_times": {"relaxation_and_ground_state": ["The learned potential PET-OMat, first guess at the structure, which DFT may not use (9 atoms): 7 s on 4 vCPUs (AMD EPYC).", "r²SCAN single point, 3 runs (9 atoms): from 4 s (48 k-points) to 9 s (294 k-points) on 4 vCPUs (AMD EPYC), summing to 22 s.", "r²SCAN relaxation (9 atoms, 81 k-points, 5 steps): 9 s on 4 vCPUs (AMD EPYC).", "r²SCAN single point with band energies, 2 runs (9 atoms, 81 k-points): 6 s (bands at 9 k-points) and 11 s (bands at 72 k-points) on 4 vCPUs (AMD EPYC).", "r²SCAN+SOC single point with band energies (9 atoms, 48 k-points, bands at 10 k-points): 10 s on 4 vCPUs (AMD EPYC).", "Together these used 4.3 vCPU-minutes."]}}